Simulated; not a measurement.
{"formula": "WSi2", "space_group": "P6_222", "property": "shifts of the vibrations at Γ with pressure", "method": {"name": "harmonic modes at Γ, from force constants by perturbation theory in r²SCAN, in cells with 1% less and more volume, with the shape and atoms relaxed", "program": "The DFT code, with our own scripts for the modes and their slopes", "known_error": "In our tests on 14 insulators without moments, half of 62 measured slopes, all under 10 cm⁻¹ per GPa, were met within 0.4, and nine in ten within 1.1."}, "notes": ["A Grüneisen parameter is −d ln ν/d ln V, and a slope is that times the frequency over the bulk modulus, both at zero pressure and 0 K.", "In our tests, two codes' Grüneisen parameters differed by up to 0.15 for lines above 170 cm⁻¹, and mostly by up to 0.4 for those from 90 to 150, and none under 90 was compared. For a line near 90 cm⁻¹ that pressure softens fast, they were −5.9 and −4.4.", "Polar modes are taken at their transverse frequencies.", "The values leave out spin–orbit coupling.", "The remaining notes are on the crystal's structure and ground state.", "A real form can lie above another if it is made at high pressure or temperature. DFT can also misrank two forms, as r²SCAN puts rutile above anatase, and hcp Co above bcc.", "In an intermetallic compound, boride, carbide or silicide of a transition metal, the gap in r²SCAN can be too wide as well as too narrow."], "structure": {"cell": {"a": 4.58, "c": 6.609}, "sites": [["W", "3c", 0.5, 0, 0], ["Si", "6i", 0.1636, 0.3272, 0]], "relaxed_in": "r²SCAN", "starting_structure": "a calculated one from the Materials Project"}, "values": {"highest_mode_slope_cm-1_per_GPa": 2.7, "highest_mode_gruneisen_parameter": 1.53, "least_gruneisen_parameter_of_modes_from_50_cm-1": 0.6, "modes": [{"frequency_cm-1": 161, "symmetry": "B2", "allowed_in": "neither Raman nor infrared", "gruneisen_parameter": 0.6, "slope_cm-1_per_GPa": 0.4, "kinetic_energy_and_motion": "W 79%, Si 21%"}, {"frequency_cm-1": 163, "symmetry": "E1", "allowed_in": "Raman and infrared", "gruneisen_parameter": 1.5, "slope_cm-1_per_GPa": 1.0, "kinetic_energy_and_motion": "W 92%"}, {"frequency_cm-1": 163, "symmetry": "B1", "allowed_in": "neither Raman nor infrared", "gruneisen_parameter": 1.9, "slope_cm-1_per_GPa": 1.3, "kinetic_energy_and_motion": "W 94%"}, {"frequency_cm-1": 200, "symmetry": "E2", "allowed_in": "Raman", "gruneisen_parameter": 1.78, "slope_cm-1_per_GPa": 1.5, "kinetic_energy_and_motion": "W 97%"}, {"frequency_cm-1": 232, "symmetry": "E1", "allowed_in": "Raman and infrared", "gruneisen_parameter": 2.02, "slope_cm-1_per_GPa": 2.0, "kinetic_energy_and_motion": "Si 85%"}, {"frequency_cm-1": 251, "symmetry": "A2", "allowed_in": "infrared", "gruneisen_parameter": 1.82, "slope_cm-1_per_GPa": 1.9, "kinetic_energy_and_motion": "Si 82%, W 18%"}, {"frequency_cm-1": 272, "symmetry": "B2", "allowed_in": "neither Raman nor infrared", "gruneisen_parameter": 1.97, "slope_cm-1_per_GPa": 2.2, "kinetic_energy_and_motion": "Si 79%, W 21%; stretches W–Si"}, {"frequency_cm-1": 284, "symmetry": "E1", "allowed_in": "Raman and infrared", "gruneisen_parameter": 1.88, "slope_cm-1_per_GPa": 2.2, "kinetic_energy_and_motion": "Si 93%; stretches W–Si"}, {"frequency_cm-1": 295, "symmetry": "B1", "allowed_in": "neither Raman nor infrared", "gruneisen_parameter": 2.31, "slope_cm-1_per_GPa": 2.9, "kinetic_energy_and_motion": "Si 96%; stretches W–Si"}, {"frequency_cm-1": 350, "symmetry": "E2", "allowed_in": "Raman", "gruneisen_parameter": 1.87, "slope_cm-1_per_GPa": 2.8, "kinetic_energy_and_motion": "Si 97%; stretches Si–Si and W–Si"}, {"frequency_cm-1": 356, "symmetry": "E1", "allowed_in": "Raman and infrared", "gruneisen_parameter": 1.78, "slope_cm-1_per_GPa": 2.7, "kinetic_energy_and_motion": "Si 90%; stretches W–Si"}, {"frequency_cm-1": 372, "symmetry": "A2", "allowed_in": "infrared", "gruneisen_parameter": 2.0, "slope_cm-1_per_GPa": 3.1, "kinetic_energy_and_motion": "Si 94%; stretches W–Si"}, {"frequency_cm-1": 380, "symmetry": "B1", "allowed_in": "neither Raman nor infrared", "gruneisen_parameter": 1.7, "slope_cm-1_per_GPa": 2.7, "kinetic_energy_and_motion": "Si 99%; stretches Si–Si"}, {"frequency_cm-1": 406, "symmetry": "E2", "allowed_in": "Raman", "gruneisen_parameter": 1.69, "slope_cm-1_per_GPa": 2.9, "kinetic_energy_and_motion": "Si 99%; stretches Si–Si and W–Si"}, {"frequency_cm-1": 415, "symmetry": "A1", "allowed_in": "Raman", "gruneisen_parameter": 1.58, "slope_cm-1_per_GPa": 2.8, "kinetic_energy_and_motion": "Si 100%; stretches Si–Si and W–Si"}, {"frequency_cm-1": 422, "symmetry": "E2", "allowed_in": "Raman", "gruneisen_parameter": 1.53, "slope_cm-1_per_GPa": 2.7, "kinetic_energy_and_motion": "Si 100%; stretches W–Si"}], "bulk_modulus_GPa": 237, "percent_change_of_axes_for_1_percent_of_volume": {"a": 0.35, "c": 0.29}}, "measured": ["Measured on WSi2 (I4/mmm): bulk modulus 222 GPa."], "ground_state": {"method": "r²SCAN", "program": "dft", "energy_above_hull_meV_per_atom": 72, "magnetic_order": "none"}, "notes_on_the_results": {"notes": ["A separate calculation of its harmonic spectrum, by frozen waves, found no imaginary mode at its own wavevectors.", "The remaining notes are on the crystal's structure and ground state.", "The crystal lies 72 meV per atom above another structure of this formula, a measured one (COD 1532195) in space group I4/mmm."]}, "run_times": {"this_property": ["r²SCAN relaxation in a fixed cell, 5 runs (9 atoms, 384 k-points): from 10 s (1 step) to 15 s (3 steps) on 4 vCPUs (AMD EPYC), summing to 57 s.", "r²SCAN DFPT Γ-point phonons with their ground state, 3 runs (9 atoms, 245 k-points): 13 to 18 s each on 16 vCPUs (AMD EPYC), summing to 47 s.", "Together these used 16 vCPU-minutes."]}}